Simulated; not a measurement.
{"formula": "Ba4Sn3MoO12", "space_group": "I4/mmm", "property": "refractive index and optical absorption", "method": {"name": "r²SCAN+U by independent particles, moved to HSE06's gap, without excitons, local fields, phonons or spin–orbit coupling", "program": "dft", "known_error": "We have no test on magnets, and in our tests on 54 other crystals with direct gaps over 1.2 eV, it missed the refractive index measured below the gap by 3% on average."}, "notes": ["In a magnet one shift for all transitions is crude, and those within an ion's own shell, which colour many such crystals, are missing.", "Spin–orbit coupling, which is left out, may change the gap and this spectrum.", "The onsets share the error of HSE06's gap. In our one test on a magnet of a 4d or 5d metal HSE06's gap was about 2 eV wider than the measured one, and in 44 magnetic insulators of 3d metals it missed by 0.7 eV on average.", "The remaining notes are on the crystal's structure and ground state.", "The gap in r²SCAN+U may be too narrow, but a U on Mo or W can also open a gap in a crystal that is really a metal.", "r²SCAN+U can choose the wrong magnetic order, or give one to a crystal that really has none.", "With a U, an order of the d orbitals can distort a crystal far more than it really does."], "caution": "Some of these results are doubtful; see the notes after them.", "values": {"refractive_index_at_long_wavelengths": 2.09, "electronic_permittivity": 4.37, "refractive_index_at_589_nm": 2.15, "refractive_index_at_589_nm_by_polarisation": {"across c": 2.17, "along c": 2.12}, "birefringence_at_long_wavelengths": 0.037, "birefringence_at_589_nm": 0.047, "abbe_number": null, "onset_of_direct_absorption_at_1_per_μm_eV": 3.41, "onset_above_band_gap_eV": 1.5, "onset_of_direct_absorption_at_10_per_μm_eV": 4.07, "direct_absorption_at_589_nm_per_μm": 0.038, "efficiency_of_an_ideal_solar_cell_0.5_μm_thick_by_direct_absorption_percent": 2.7}, "structure": {"cell": {"a": 8.218, "c": 8.305}, "sites": [["Ba", "8f", 0.25, 0.25, 0.25], ["Sn", "2a", 0, 0, 0], ["Sn", "4c", 0, 0.5, 0], ["Mo", "2b", 0, 0, 0.5], ["O", "4d", 0, 0.5, 0.25], ["O", "4e", 0, 0, 0.2458], ["O", "8i", 0.2518, 0, 0], ["O", "8j", 0.2535, 0.5, 0]], "relaxed_in": "r²SCAN+U (U = 2.7 eV on Mo)", "starting_structure": "a calculated one from the Alexandria database"}, "ground_state": {"method": "r²SCAN+U", "program": "dft", "energy_above_hull_meV_per_atom": 12, "magnetic_order": "antiferromagnetic", "kind_of_order_is_decided_in_this_method": false}, "notes_on_the_results": {"notes": ["Every transition is moved up by 0.34 eV, which makes the least direct gap 1.98 eV, as in HSE06. The band gap in HSE06 is 1.90 eV, and without phonons nothing is absorbed between the two. The calculated cell, of 40 atoms, is nearly 8 copies of a smaller one, whose bands it folds together, so the least direct gap here may be an indirect gap of that smaller cell.", "The transition across r²SCAN+U's least direct gap is forbidden or nearly so: its Kane energy 2|p|²/m is under 0.01 eV. No transition at that point up to 3.0 eV higher has a mean Kane energy of 1 eV.", "Direct absorption that is under 1 per μm, but can still matter in a thick piece, begins at the least direct gap of 1.98 eV.", "Some polarisation reaches 1 per μm at 3.18 eV, and at 3.58 eV all of them do, a spread of 0.41 eV. By axis, it is first reached at 3.56 eV across c and 3.18 eV along c. In between, the strongest absorption falls back to 1.0 per μm, at 3.36 eV.", "Up to 9 eV, the mean ε₂, smoothed by 0.1 eV, has peaks of 3.8 at 5.6 eV, 3.6 at 7.3 eV and 5.9 at 8.7 eV.", "Light of 589 nm lies above the direct gap, so the index there is the real part of a complex one, which we haven't tested and which can change fast with the wavelength. The mean index rises by 0.0524 from 656 to 486 nm, for an Abbe number of 22.0, which doesn't count, since the crystal absorbs at or near those wavelengths.", "Sunlight (AM1.5G) offers 16.8 mA/cm² above the band gap of 1.90 eV, of which a film 500 nm thick on a mirror, with no reflection at its front, absorbs 1.9 by direct transitions. With only the radiative loss of a perfect absorber with that gap, a film's efficiency would be 2.7%.", "The order of its spins splits polarisations that the given structure makes alike, so the spread of the onsets is unsure, and the birefringence may owe something to that order.", "HSE06 can hold up moments and open a false gap in a compound of a 4d or 5d metal that is really a metal, as many ruthenates and molybdates are.", "The remaining notes are on the crystal's structure and ground state.", "The crystal's relaxation began in space group Im-3m with 20 atoms in the primitive cell, and didn't keep that symmetry.", "The magnetic order is undecided, since the lowest states are too close to rank with confidence. The spins lie 7.1 Å or more apart and hardly couple, so they would be paramagnetic at all but the lowest temperatures.", "The gap depends on the order: in r²SCAN+U and on the same k-points, another state, with a net moment of 2.0 μB per formula unit, has a gap that is 0.11 eV narrower."]}, "run_times": {"this_property": ["HSE06 single point with band energies, 2 runs (40 atoms, 16 k-points, bands at 3 k-points, spin-polarised): 46 to 48 s each on 32 vCPUs (AMD EPYC).", "PBEsol+U single point, 2 runs (40 atoms, 4 k-points, spin-polarised): 11 to 12 s each on 4 vCPUs (AMD EPYC).", "PBEsol+U search for the lowest filling of the orbitals (40 atoms, 4 k-points, spin-polarised, light settings): 1.9 min on 4 vCPUs (Intel Xeon).", "r²SCAN+U single point with independent-particle optics (40 atoms, 96 k-points, 24-point k-mesh for the optics, 338 bands, k·p interpolation between the k-points, spin-polarised): 2.7 min on 16 vCPUs (AMD EPYC).", "r²SCAN+U single point with independent-particle optics (40 atoms, 96 k-points, 1 k-point for the optics, 107 empty bands, spin-polarised): 82 s on 16 vCPUs (AMD EPYC).", "Together these used 2.1 vCPU-hours."]}}